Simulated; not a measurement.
{"formula": "LaErS3", "space_group": "P2_1/m", "property": "elastic stiffness", "method": {"name": "r²SCAN, from the stresses under strains of about 1% with the atoms relaxed, at 0 K", "program": "our DFT code", "known_error": "In our tests of r²SCAN on semiconductors and insulators without moments, the bulk modulus was typically 6% from the measured one (167 crystals), and the shear modulus 4%, mostly too high (57)."}, "notes": ["The constants are the independent ones, in Voigt's notation, with x along a and y in the plane of a and b.", "The first three moduli are a polycrystal's, as Hill's means of Reuss's and Voigt's bounds, and they give the sound speeds and the Debye temperature. The hydrostatic bulk modulus is a single crystal's, in the limit of zero pressure. The minimum conductivity is Cahill's estimate of what vibrations alone would carry in the same solid fully disordered, at high temperature, and isn't the crystal's.", "An elastically stable crystal can still have unstable vibrations.", "With 4f held in the core, any softening from those electrons' order or their response to a strain is left out. In our tests on 19 such crystals of trivalent lanthanides, eight of them elements, the bulk modulus was typically 4% from the measured one.", "The remaining notes are on the crystal's structure and ground state.", "Er is calculated as trivalent, with its 4f electrons held in the core, so their moment and levels are left out. Its PAW file is pslibrary's, regenerated with an added f projector that was set by agreement with VASP."], "values": {"bulk_modulus_GPa": 79.8, "shear_modulus_GPa": 38.5, "young_modulus_GPa": 99.4, "poisson_ratio": 0.29, "elastically_stable": true, "elastic_constants_GPa": {"C11": 125, "C12": 51.4, "C13": 53.8, "C22": 150, "C23": 55.0, "C33": 126, "C44": 46.5, "C55": 30.8, "C66": 37.6, "C15": -5.1, "C25": -4.1, "C35": 1.0, "C46": -2.6}, "density_g_per_cm3": 5.68, "hydrostatic_bulk_modulus_GPa": 79.5, "bulk_modulus_bounds_GPa": [79.5, 80.2], "shear_modulus_bounds_GPa": [37.9, 39.0], "universal_anisotropy_index": 0.16, "bulk_over_shear_modulus": 2.07, "young_moduli_along_x_y_z_GPa": [95.4, 118, 93.8], "linear_compressibilities_along_x_y_z_per_TPa": [4.72, 3.46, 4.41], "longitudinal_sound_speed_km_per_s": 4.81, "transverse_sound_speed_km_per_s": 2.6, "mean_sound_speed_km_per_s": 2.9, "debye_temperature_K": 302, "minimum_lattice_thermal_conductivity_W_per_m_K": 0.68}, "structure": {"cell": {"a": 11.081, "b": 4.005, "c": 21.63, "beta": 101.28}, "sites": [["La", "2e", 0.0913, 0.25, 0.3651], ["La", "2e", 0.1999, 0.25, 0.0362], ["La", "2e", 0.3096, 0.25, 0.2337], ["La", "2e", 0.6987, 0.25, 0.2659], ["Er", "2e", 0.0286, 0.25, 0.8499], ["Er", "2e", 0.1815, 0.25, 0.5465], ["Er", "2e", 0.447, 0.25, 0.9167], ["Er", "2e", 0.5221, 0.25, 0.587], ["S", "2e", 0.0358, 0.25, 0.2296], ["S", "2e", 0.1251, 0.25, 0.6622], ["S", "2e", 0.2538, 0.25, 0.8252], ["S", "2e", 0.3653, 0.25, 0.4647], ["S", "2e", 0.4556, 0.25, 0.1343], ["S", "2e", 0.4926, 0.25, 0.7193], ["S", "2e", 0.6422, 0.25, 0.0138], ["S", "2e", 0.6571, 0.25, 0.4021], ["S", "2e", 0.7469, 0.25, 0.6721], ["S", "2e", 0.7951, 0.25, 0.8648], ["S", "2e", 0.9133, 0.25, 0.5347], ["S", "2e", 0.9424, 0.25, 0.0575]], "relaxed_in": "r²SCAN", "starting_structure": "a calculated one from the Materials Project"}, "ground_state": {"method": "r²SCAN", "program": "our DFT code", "energy_above_hull_meV_per_atom": 0, "magnetic_order_without_4f_moments": "none"}, "notes_on_the_results": {"notes": ["The remaining notes are on the crystal's structure and ground state.", "At its size, the gap in r²SCAN is typically 20 to 40% too narrow, by our tests, and can be under half the real one."]}, "run_times": {"this_property": ["Our DFT code, r²SCAN relaxation in a fixed cell for the elastic constants, 9 runs (40 atoms, 24 k-points): from 28 s to 93 s (both of those: 5 steps) on 16 vCPUs, summing to 7.5 min."]}}